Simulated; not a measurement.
{"property": "nucleation of a metal on a surface: a small cluster, flat against heaped", "metal": "Mn", "atoms": 4, "substrate": "monolayer 1T-PtSe₂", "series": ["Mn clusters on monolayer 1T-PtSe₂, by the number of atoms", "Clusters of 4 atoms on monolayer 1T-PtSe₂, by the metal", "Clusters of 4 Mn atoms, by the substrate"], "slab": "It's one free-standing layer. Its cell has 48 atoms.", "method": "Plane-wave PAW DFT, with a dipole correction, a 2×2 k-mesh and 0.03 eV of Gaussian smearing, from which the energies are extrapolated to none. r²SCAN+rVV10 (cutoff 570 eV) chose the structures. PBEsol (420 eV) and rev-vdW-DF2 (420 eV) relaxed those again wherever they give a value, with no wider search. Each of these has its own lattice constant. HSE06+D3(BJ) (420 eV) gives single points on r²SCAN+rVV10's structures. In the DFT code each final energy had a search for lower electronic states with collinear spins, which doesn't try every magnetic order. There is no spin–orbit, zero-point or thermal term, and no vibrations were calculated. The free atom is in each method's lowest state, which needn't be the real atom's.", "search": "The learned potentials PET-MAD-S v1.6.0 and PET-OMat-S v1.0.0 (with D3) and a third one relaxed 450 random, grown and altered starts, and any that split or came within 4.3 Å of its periodic image was dropped. r²SCAN+rVV10 at 450 eV on a 1×1 k-mesh shifted off Γ began to relax 21 of their low structures, and went on with 9, of which 4 had the full settings. A potential also chose some of the relaxations' steps, but every structure here ends on DFT's own forces (at most 0.06 eV/Å, or 0.08 in the other relaxed methods). In PBEsol the lone adatom is a lower one, at another site or spin than the one that is printed, from a separate search for its diffusion in the same cell. The clusters had no such search, so that is left out of the agreement on the binding's sign.", "definitions": "A cluster is heaped if an atom sits on top of others, or stands over 1.2 Å above one and clearly further from the slab, so an upright one counts. Any other is called flat, and can be tilted, puckered or even three-dimensional. Either may be a saddle. One under which a bond of the slab has parted counts apart, as reacted. Reactions, alloying and defects weren't searched for. But for their difference, the energies are of the lower of flat and heaped, and a positive binding is a gain.", "known_errors": "This method missed our own marks against measurements. In r²SCAN+rVV10, dimers' binding on metals had a median error of 47% (0.09 eV; always guessing the measured median gives 34%), too strong in 6 of 14, with the right sign in 10 of 11 changes over 0.1 eV. Lone atoms' binding, nearly all on metals, had a median error of 26% (0.53 eV; always guessing the measured median gives 15%), too strong in 21 of 26, with the right sign in 48 of 62 changes over 0.1 eV. Whether the flat cluster of six is the lower gave the observed wetting in 50 of 59 pairs, and wrongly said 'wets' in 9 and 'does not wet' in 0, while guessing that metals alone are wetted gets 50. No nitride, silica or passivated face was among these. A search of twice the effort from another seed, on 25 random pairs of this sort, ended over 0.1 eV lower for 8 of 129 structures and as much higher for 1 (by at most 1.2 eV, or 11% of that one's binding against free atoms). It found 6 forms that the first hadn't, and missed 3. With a denser mesh (and a metal one layer thicker) or a wider sheet, the binding per atom of 12 clusters of four against free atoms moved by at most 0.09 eV (2%). Heaped less flat moved by at most 0.11 eV (10% of its mean size), but for one case whose new search missed the lowest heap, by 2.0 eV.", "doubts": ["Some of these results are doubtful; see the notes after them."], "note": "Its flat form's atoms differ in height by 1.5 Å, so that form isn't a level layer.", "energies_eV": {"heaped less flat, for the whole cluster (positive if flat is lower)": {"r²SCAN+rVV10": -0.04, "PBEsol": -0.44, "rev-vdW-DF2": -0.28, "HSE06+D3(BJ)": -0.1}, "binding per atom, against lone adatoms": {"r²SCAN+rVV10": 0.33, "PBEsol": 0.1, "rev-vdW-DF2": 0.37, "HSE06+D3(BJ)": 0.44}, "binding of the last atom, against a lone adatom": {"r²SCAN+rVV10": 1.19}, "binding per atom, against free atoms": {"r²SCAN+rVV10": 2.03, "PBEsol": 2.48, "rev-vdW-DF2": 2.04, "HSE06+D3(BJ)": 1.76}, "binding against two clusters, of 2 and 2 atoms": {"r²SCAN+rVV10": -0.57, "HSE06+D3(BJ)": 0.25}}, "agreement_on_the_sign": {"heaped less flat, for the whole cluster (positive if flat is lower)": "too close to tell, as a value is within 0.05 eV of zero", "binding per atom, against lone adatoms": "all 3 methods agree"}, "changes_of_form": ["The methods' values for the heaped cluster are of unlike magnetic states, whose atoms' moments sum to 9.2 μB in r²SCAN+rVV10, 4.9 μB in PBEsol, 7.6 μB in rev-vdW-DF2 and 9.6 μB in HSE06+D3(BJ)."], "reacted_over_the_lowest_intact_in_r²SCAN+rVV10_eV": -6.15, "structures_in_r²SCAN+rVV10": {"surface_cell_ang": [[14.74, 0.0], [7.37, 12.76]], "flat": {"shape": "three-dimensional", "raised_atoms": 0, "distances_between_neighbours_ang": [2.68, 2.68, 2.69], "each_atom's_nearest_in_the_slab_ang": ["Se 2.57, Se 2.57, Se 2.62, Pt 2.90", "Se 2.57, Se 2.57, Se 2.60, Pt 2.86", "Se 2.57, Se 2.57, Se 2.60, Pt 2.86", "Se 2.73"], "heights_over_the_clean_slab's_highest_atom_but_H_ang": [1.57, 1.52, 1.52, 2.98], "largest_move_of_a_slab_atom_but_H_ang": 0.24, "bader_charge_e": 2.23, "atoms'_Hirshfeld_moments_muB": [4.6, 4.6, 4.6, -4.4], "moment_of_the_cell_muB": 9.0, "work_function_eV": 4.13, "binding_within_the_cluster_lifted_off_and_frozen_eV": 2.64, "binding_of_that_frozen_cluster_to_the_slab_eV": 5.44, "distance_to_its_periodic_image_ang": 10.8, "atoms_from_its_middle_ang": ["Mn -1.98 -1.14 -0.33", "Mn 1.96 -1.12 -0.38", "Mn 0.01 2.25 -0.38", "Mn 0.01 0.00 1.08"], "nearest_slab_atoms_ang": ["Se 1.91 -3.22 -1.86", "Se -3.72 -0.02 -1.85", "Se 3.75 -0.02 -1.86", "Se -1.88 -3.21 -1.85", "Se -1.83 3.26 -1.86", "Se 1.85 3.26 -1.86", "Se -0.02 -0.01 -1.65", "Pt 0.01 2.17 -3.24", "Pt 1.88 -1.08 -3.24", "Pt -1.86 -1.07 -3.22"]}, "heaped": {"shape": "three-dimensional", "raised_atoms": 1, "distances_between_neighbours_ang": [2.67, 2.68, 2.68], "each_atom's_nearest_in_the_slab_ang": ["Se 3.82", "Se 2.51, Se 2.54, Se 2.65, Pt 2.89", "Se 2.52, Se 2.54, Se 2.64, Pt 2.89", "Se 2.54, Se 2.54, Se 2.65, Pt 2.89"], "heights_over_the_clean_slab's_highest_atom_but_H_ang": [3.23, 1.47, 1.48, 1.45], "largest_move_of_a_slab_atom_but_H_ang": 0.2, "bader_charge_e": 2.12, "atoms'_Hirshfeld_moments_muB": [4.4, -4.5, -4.5, -4.5], "moment_of_the_cell_muB": -8.0, "highest_filled_and_lowest_empty_level_on_the_mesh_from_the_vacuum_eV": [-4.15, -4.04], "binding_within_the_cluster_lifted_off_and_frozen_eV": 3.31, "binding_of_that_frozen_cluster_to_the_slab_eV": 4.81, "distance_to_its_periodic_image_ang": 11.2, "atoms_from_its_middle_ang": ["Mn 0.01 0.01 1.32", "Mn 0.00 -2.01 -0.43", "Mn -1.75 1.01 -0.43", "Mn 1.73 1.00 -0.46"], "nearest_slab_atoms_ang": ["Se -1.94 -1.12 -1.75", "Se -0.01 2.23 -1.82", "Se 1.93 -1.13 -1.83", "Se -3.64 2.11 -1.90", "Se 0.01 -4.21 -1.90", "Se 3.65 2.10 -1.92", "Pt 1.84 1.06 -3.34", "Pt 0.01 -2.12 -3.32", "Pt -1.83 1.07 -3.32"]}, "reacted": {"shape": "three-dimensional", "distances_between_neighbours_ang": [2.78, 2.89, 2.97, 3.14, 3.19], "each_atom's_nearest_in_the_slab_ang": ["Se 2.44, Pt 2.47, Pt 2.50, Pt 2.57", "Se 2.46, Se 2.49, Se 2.52, Pt 2.79", "Se 2.45, Se 2.48, Se 2.55", "Se 2.44, Pt 2.48, Pt 2.49, Pt 2.59"], "heights_over_the_clean_slab's_highest_atom_but_H_ang": [-0.06, 1.58, 1.87, -0.08], "slab_bonds_parted": {"Pt–Se": 6}, "largest_move_of_a_slab_atom_but_H_ang": 2.38, "bader_charge_e": 4.01, "atoms'_Hirshfeld_moments_muB": [3.8, -4.3, 4.4, -3.9], "moment_of_the_cell_muB": 0.0, "highest_filled_and_lowest_empty_level_on_the_mesh_from_the_vacuum_eV": [-5.26, -4.63], "distance_to_its_periodic_image_ang": 10.7, "atoms_from_its_middle_ang": ["Mn -2.03 -0.05 -0.89", "Mn -0.04 -1.35 0.75", "Mn 0.04 1.42 1.05", "Mn 2.03 -0.03 -0.91"], "nearest_slab_atoms_ang": ["Se -1.93 0.00 1.55", "Se 1.94 -0.05 1.53", "Pt -3.70 -1.16 -2.33", "Pt 3.73 -1.16 -2.33", "Pt 1.87 2.03 -2.30", "Pt -1.84 2.02 -2.28", "Se 0.00 -3.36 -0.77", "Se 0.02 3.03 -0.92", "Pt -0.01 -1.15 -2.03", "Se 3.67 0.97 -3.61", "Se -3.64 0.97 -3.60", "Se 0.01 0.85 -3.44"]}}, "states_in_HSE06+D3(BJ)": {"flat": {"moment_of_the_cell_muB": 9.0, "work_function_eV": 4.04}, "heaped": {"moment_of_the_cell_muB": -8.0, "highest_filled_and_lowest_empty_level_on_the_mesh_from_the_vacuum_eV": [-4.18, -3.8]}, "clean slab": {"band_edges_from_the_vacuum_on_a_3x3_mesh_through_Gamma_eV": [-6.08, -4.12]}, "D3's_part_of_heaped_less_flat_which_can_jump_with_coordination_eV": 0.02}, "lone_adatom": {"binding_against_the_free_atom_eV": {"r²SCAN+rVV10": 1.7, "PBEsol": 2.38, "rev-vdW-DF2": 1.67, "HSE06+D3(BJ)": 1.32}, "in_r²SCAN+rVV10": {"each_atom's_nearest_in_the_slab_ang": ["Se 2.47, Se 2.47, Se 2.47"], "heights_over_the_clean_slab's_highest_atom_but_H_ang": [1.33], "largest_move_of_a_slab_atom_but_H_ang": 0.19, "bader_charge_e": 0.9, "atoms'_Hirshfeld_moments_muB": [4.6], "moment_of_the_cell_muB": 5.0, "highest_filled_and_lowest_empty_level_on_the_mesh_from_the_vacuum_eV": [-4.45, -4.17]}}, "free_atom's_unpaired_electrons": {"r²SCAN+rVV10": 5.0, "PBEsol": 5.0, "rev-vdW-DF2": 5.0, "HSE06+D3(BJ)": 5.0}, "clean_slab_in_r²SCAN+rVV10": {"band_edges_from_the_vacuum_on_a_3x3_mesh_through_Gamma_eV": [-5.95, -4.36]}, "other_runs": "Those of the lone adatom, the clean slab and the other references are in this pair's record of two atoms, and each smaller cluster's in its own.", "notes_on_the_results": {"doubts": ["With 1, 2, 3 and 4 Mn a reacted structure lies lower in r²SCAN+rVV10, so the intact ones that the energies use are only metastable.", "The program questioned the state or energy of the flat cluster in HSE06+D3(BJ) (changed_filling, excitonic_instability)."]}, "run_times": ["relaxations with a learned potential, and not DFT, 5 runs (52 atoms): 1 to 19 s each on one shared H100.", "search for a cluster's structures on the learned potential PET-MAD-S v1.6.0 (52 atoms): 420 s on 8 vCPUs (AMD EPYC).", "search for a cluster's structures on the learned potential PET-OMat-S v1.0.0 (52 atoms): 345 s on 8 vCPUs (AMD EPYC).", "r²SCAN+rVV10 points of a first look at a cluster, in the DFT code, 6 runs (52 atoms): 15 to 23 s each on one H100.", "r²SCAN+rVV10 points of a first look at a cluster (first steps chosen on PET-MAD-S v1.6.0, corrected to them), in the DFT code, 5 runs (52 atoms): 23 to 37 s each on one H100.", "r²SCAN+rVV10 points of a first look at a cluster (first steps chosen on PET-OMat-S v1.0.0, corrected to them), in the DFT code, 10 runs (52 atoms): 19 to 28 s each on one H100.", "r²SCAN+rVV10 points that relax a cluster (first steps chosen on PET-OMat-S v1.0.0, corrected to them), in the DFT code, 6 runs (52 atoms): 19 to 75 s each on one H100.", "r²SCAN+rVV10 points that relax a cluster, in the DFT code, 2 runs (52 atoms): 15 to 61 s each on one H100.", "r²SCAN+rVV10 points that relax a cluster (first steps chosen on PET-MAD-S v1.6.0, corrected to them), in the DFT code (52 atoms): 29 s on one H100.", "r²SCAN+rVV10 points that relax a cluster, with the search for lower states (first steps chosen on PET-OMat-S v1.0.0, corrected to them), in the DFT code, 2 runs (52 atoms): 59 to 68 s each on one H100.", "r²SCAN+rVV10 points that relax a cluster, with the search for lower states (first steps chosen on PET-MAD-S v1.6.0, corrected to them), in the DFT code (52 atoms): 68 s on one H100.", "r²SCAN+rVV10 points that relax a cluster, with the search for lower states, in the DFT code (52 atoms): 104 s on one H100.", "PBEsol points that relax a cluster, with the search for lower states (first steps chosen on PET-OMat-S v1.0.0, corrected to them), in the DFT code, 2 runs (52 atoms): 28 to 53 s each on one H100.", "rev-vdW-DF2 points that relax a cluster, with the search for lower states (first steps chosen on PET-OMat-S v1.0.0, corrected to them), in the DFT code, 2 runs (52 atoms): 46 to 56 s each on one H100.", "HSE06+D3(BJ) single point of a cluster on its slab, with the search for lower states, in the DFT code, 2 runs (52 atoms): 71 to 118 s each on one H100.", "r²SCAN+rVV10 single points of a cluster lifted off its slab, with the search for lower states, in the DFT code, 2 runs (4 atoms): 12 to 15 s each on one H100."]}